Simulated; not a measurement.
{"formula": "ThSn3", "space_group": "Pm-3m", "property": "Bader charges", "method": {"name": "r²SCAN, with Bader's analysis of the density", "program": "our DFT code", "known_error": "In our tests on over 100 crystals, our DFT code's and VASP's mean charges of an element differed by 0.01 e in the median, and by about 0.3 e at most, in perchlorates, where our DFT code's match a calculation with all the electrons."}, "notes": ["A Bader charge is not an oxidation state: in a salt it's usually smaller, and in an alloy it also counts how the atoms share the space.", "Our own script averages the atoms' charges, and gives any maximum of the density on a bond between two like atoms of a non-metal or metalloid to those atoms.", "Electrons between the atoms, as in an electride, count as an atom's unless the density has a maximum there.", "The values leave out spin–orbit coupling.", "The remaining notes are on the crystal's structure and ground state.", "r²SCAN puts grey tin, the reference for Sn, about 0.1 eV per atom too far below white tin, the metal (against the real difference in Mehl et al., arXiv:2010.07168). So a metal's formation energy can be about 0.1 eV too high for each Sn atom, as our fit to measured intermetallics also finds, with a wide scatter. That changes its energy above the hull only where elemental Sn is a competing phase."], "values": {"mean_charges_e": {"Th": 1.54, "Sn": -0.51}, "mean_basin_volumes_Å3": {"Th": 24.2, "Sn": 27.5}}, "structure": {"cell": {"a": 4.744}, "sites": [["Th", "1a", 0, 0, 0], ["Sn", "3c", 0, 0.5, 0.5]], "relaxed_in": "r²SCAN", "starting_structure": "a measured one from the Crystallography Open Database"}, "ground_state": {"method": "r²SCAN", "program": "our DFT code", "energy_above_hull_meV_per_atom": 18, "magnetic_order": "none"}, "run_times": {"this_property": ["Our DFT code, r²SCAN single point with Bader charges (4 atoms, 2,048 k-points): 10 s on 4 vCPUs (AMD EPYC)."]}}